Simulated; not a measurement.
{"formula": "C2H6ClCuN7", "space_group": "P2_1/c", "property": "vacancy", "of": {"defect": "Cu vacancy", "charge": 0}, "method": {"name": "r²SCAN+rVV10 supercell, relaxed in a fixed cell", "program": "dft", "known_error": "In 25 pure metals the vacancy's energy was 0.3 eV from the measured one on average and up to 1.1 eV off, and five vacancies other than O's in compounds with a gap were 0.2 to 1.1 eV too low; no alloy or metallic compound was checked, and of magnetic compounds only two oxides, whose O vacancies were 0.3 and 0.9 eV too high."}, "notes": ["Only the neutral defect was calculated, though in a crystal with a gap a charged one may cost less.", "The remaining notes are on the crystal's structure and ground state.", "r²SCAN makes azides too stable beside N₂. So an azide can seem stable though the real one would release energy by giving off N₂.", "Without a U, the gap in r²SCAN+rVV10 of a compound with moments on an open d shell can be several times too narrow.", "r²SCAN+rVV10 can choose the wrong magnetic order, or give one to a crystal that really has none."], "values": {"formation_energy_with_its_atom_put_in_its_element_eV": null, "element_as": null, "change_of_net_moment_muB": null}, "structure": {"cell": {"a": 5.421, "b": 11.106, "c": 12.211, "beta": 107.19}, "sites": [["Cu", "4e", 0.2469, 0.0697, 0.0067], ["C", "4e", 0.2141, 0.1317, 0.5433], ["C", "4e", 0.4261, 0.1799, 0.4994], ["N", "4e", 0.1244, 0.5613, 0.5928], ["N", "4e", 0.1712, 0.5422, 0.6946], ["N", "4e", 0.2205, 0.5253, 0.7911], ["N", "4e", 0.2504, 0.6671, 0.2114], ["N", "4e", 0.3423, 0.2127, 0.9272], ["N", "4e", 0.3265, 0.6139, 0.2962], ["N", "4e", 0.3987, 0.5583, 0.3837], ["H", "4e", 0.0379, 0.1145, 0.4741], ["H", "4e", 0.1914, 0.235, 0.8577], ["H", "4e", 0.2763, 0.0513, 0.5951], ["H", "4e", 0.4035, 0.7026, 0.9304], ["H", "4e", 0.4899, 0.1855, 0.897], ["H", "4e", 0.4791, 0.1082, 0.4491], ["Cl", "4e", 0.1254, 0.2394, 0.6367]], "relaxed_in": "r²SCAN+rVV10", "starting_structure": "a measured one from the Crystallography Open Database"}, "ground_state": {"method": "r²SCAN+rVV10", "program": "dft", "energy_above_hull_meV_per_atom": 399, "magnetic_order": "antiferromagnetic"}, "notes_on_the_results": {"notes": ["Its energy isn't settled. Of the 90 atoms over 5.0 Å away, it moves 1 by more than the 0.5 Å that is allowed. The largest such move is H's 0.76 Å, so the supercell may be too small for it, or the crystal unstable. In a supercell of 136 atoms that repeats every 10.8 Å, the calculation gave −1.79 eV for the vacancy, against fcc Cu (space group Fm-3m). The cell's net moment changed by 1.96 μB. A lone vacancy's energy in this crystal may be very different, so nothing here counts as a value. A learned potential (PET-OMat) gave DFT its first guess. Four further starting structures for DFT had a new bond between two of the vacancy's anions. Those gave no clearly lower form.", "The remaining notes are on the crystal's structure and ground state.", "Its volume ends 8% smaller than in the measured structure from which it began. The calculation leaves out thermal and zero-point expansion."]}, "run_times": {"this_property": ["The learned potential PET-OMat, relaxations of a supercell with a vacancy (135 atoms, 1 defect position): 16 min on 16 vCPUs (AMD EPYC).", "r²SCAN+rVV10 relaxation in a fixed cell, 7 runs (6 k-points, spin-polarised): from 91 s (136 atoms, 9 steps) to 5.4 min (135 atoms, 29 steps) on 16 vCPUs (AMD EPYC), summing to 24 min.", "r²SCAN+rVV10 single point, 9 runs (spin-polarised): from 24 s (136 atoms, 6 k-points) to 1.7 min (135 atoms, 12 k-points) on 16 vCPUs (AMD EPYC), summing to 8.1 min.", "Together these used 13 vCPU-hours.", "Its runs, timed or not, include those on the perfect crystal, but not any shared ones behind its element's energy."]}}